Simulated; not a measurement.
{"material": "amorphous Ta₂O₅ on monolayer MoTe₂", "family": "amorphous insulators on monolayer channels", "design": {"channel": "MoTe2", "host": "Ta", "guest": null, "share": 0.1, "nitrogen": 0}, "what": "one periodic stack of amorphous Ta₂O₅ and monolayer MoTe₂, with two interfaces", "formula": "Mo12Ta38H8O99Te24", "method": "A stack is periodic, with one perfect trigonal prismatic sheet of 12 formula units between the two faces of a film of the insulator. The film was melted and quenched alone by the learned potential PET-MAD, with every mass set to 25 u, and four hydrogens on each face, which extra anions balance (two H₂O in an oxide). Restraints kept it within 21 Å, the anions apart, and each hydrogen on an anion near its face. That potential, with D3's dispersion, laid the sheet on the film and set the stack's height. Then r²SCAN+rVV10 relaxed its atoms for up to about eight steps at Γ, and r²SCAN at one other k-point lined up the sheet and the film's middle by the potentials at their atoms. The insulator's edges are medians over 6 cells of the glass alone, which PET-MAD quenched and r²SCAN relaxed. They are from PBE0 with 1/ε∞ of exact exchange, in one snapshot of PET-MAD's zero-point and 300 K vibrations. The sheet is cut from the 2H crystal, as r²SCAN+rVV10 relaxes that. Its edges are the free sheet's in HSE06, each moved as spin–orbit coupling moves r²SCAN's. The code is our DFT code, but for the crystal, the spin–orbit shifts and the glass's ε∞, which are VASP's.", "check_against_measurements": {"summary": "This method failed its check, against 20 barriers for holes by photoemission on MoS₂ and WS₂ of one or more layers. A change of insulator was 1.31 eV off (root mean square), where 0.5 was allowed and predicting no change gives 1.28. The values were 1.0 eV off, and the worst, one each of TiO₂ and ZnO, 2.5 eV. Three changes of channel on silica were 0.95 eV off, against 0.57. Six conduction edges by internal photoemission were from 0.4 eV too low to 1.4 eV too high. These figures are from before hydrogen was tethered to the anions in the melt. The channel's gap, which the barrier for electrons subtracts, is unchecked, as are the density, the permittivity and the bonds.", "properties": {}}, "caveats": ["The barriers rest on the dipoles of the film's faces, which the potential and the assumed amount of hydrogen set, and the standard errors leave that out. The potential feels no long-range field, and nothing keeps a film unpolarised. So a stack's barriers are for the film's middle, between faces whose own can differ by 2 eV. An insulator that is grown on a sheet may meet it quite differently, and its screening of the sheet's gap isn't included.", "A stack has a gap if r²SCAN gives it over 0.3 eV at its one k-point. The others are averaged in, and the mean is unsound if they are the majority.", "By our own rule, a cell is partly crystallised if its cations' strongest Bragg peak is over half a perfect crystal's. Glassy ones have 0.15 to 0.4 of it, and some lie between.", "The hybrid's gaps of these glasses can miss those of real films by about 2 eV either way. Silica's is 9.9 eV against a measured 8.9 (Afanas'ev and Stesmans, 2000).", "The quick quench leaves defects in some films, such as molecules of water, or silicon with under four anions."], "this_stack": {"electron_barrier_ev": 0.678, "hole_barrier_ev": 3.628, "r2scan_gap_at_one_k_point_ev": 1.368}, "mean_of_all_stacks": {"electron_barrier_ev": 0.472, "hole_barrier_ev": 3.834, "percent_with_a_gap": 100.0}, "partly_crystallised": false, "strongest_bragg_peak_of_the_cations": 0.216, "closest_pair_across_without_hydrogen": {"atoms": "Te–O", "angstrom": 2.99}, "hydrogens_on_no_anion": 0, "quench_ps": 14.4, "structure_from_learned_potential": {"lattice_angstrom": [[12.271, 0.0, 0.0], [-6.135, 10.627, 0.0], [0.0, 0.0, 25.597]], "sites_fractional": [["Mo", 0.1423, 0.6747, 0.073], ["Te", 0.8084, 0.3406, 0.0029], ["Te", 0.8088, 0.3414, 0.1428], ["Mo", 0.3085, 0.0099, 0.0727], ["Te", 0.9759, 0.6759, 0.0033], ["Te", 0.9768, 0.6749, 0.1433], ["Mo", 0.1421, 0.175, 0.0741], ["Te", 0.8095, 0.8415, 0.0029], ["Te", 0.8069, 0.8401, 0.1429], ["Mo", 0.3087, 0.5072, 0.0733], ["Te", 0.9761, 0.174, 0.0031], ["Te", 0.9747, 0.1747, 0.1439], ["Mo", 0.4767, 0.8418, 0.0731], ["Te", 0.1423, 0.5076, 0.0031], ["Te", 0.1408, 0.5064, 0.1425], ["Mo", 0.4759, 0.3416, 0.073], ["Te", 0.1399, 0.0081, 0.004], ["Te", 0.1422, 0.0083, 0.1442], ["Mo", 0.6424, 0.6738, 0.0722], ["Te", 0.3083, 0.3406, 0.0032], ["Te", 0.3099, 0.3419, 0.1437], ["Mo", 0.8085, 0.0079, 0.0731], ["Te", 0.4742, 0.6734, 0.0028], ["Te", 0.4773, 0.6744, 0.1425], ["Mo", 0.6416, 0.174, 0.0727], ["Te", 0.31, 0.8423, 0.0033], ["Te", 0.3093, 0.844, 0.1419], ["Mo", 0.8088, 0.5083, 0.0731], ["Te", 0.4753, 0.1749, 0.0019], ["Te", 0.4755, 0.1748, 0.143], ["Mo", 0.9752, 0.8417, 0.0739], ["Te", 0.6419, 0.5067, 0.0023], ["Te", 0.6423, 0.5084, 0.1433], ["Mo", 0.9749, 0.3403, 0.0729], ["Te", 0.642, 0.0072, 0.0025], ["Te", 0.642, 0.008, 0.1434], ["O", 0.033, 0.3741, 0.5061], ["O", 0.3733, 0.296, 0.8725], ["O", 0.0326, 0.3889, 0.6399], ["O", 0.6997, 0.2954, 0.8586], ["O", 0.9769, 0.6959, 0.3653], ["O", 0.4465, 0.912, 0.6347], ["Ta", 0.5643, 0.6957, 0.5688], ["O", 0.0823, 0.9755, 0.7008], ["O", 0.6061, 0.0371, 0.841], ["O", 0.6714, 0.84, 0.4016], ["Ta", 0.2629, 0.5588, 0.4306], ["O", 0.6451, 0.3775, 0.5319], ["Ta", 0.787, 0.0484, 0.6149], ["O", 0.5303, 0.5629, 0.3934], ["O", 0.1835, 0.3416, 0.5726], ["O", 0.3, 0.4646, 0.4757], ["O", 0.1822, 0.652, 0.5351], ["O", 0.4018, 0.2836, 0.5648], ["O", 0.2006, 0.6938, 0.3213], ["O", 0.8968, 0.9991, 0.3613], ["O", 0.7446, 0.5507, 0.4167], ["O", 0.5731, 0.205, 0.6229], ["Ta", 0.5205, 0.0614, 0.6683], ["O", 0.6818, 0.8938, 0.5884], ["O", 0.5687, 0.5324, 0.7526], ["O", 0.9791, 0.5398, 0.7061], ["O", 0.6916, 0.9919, 0.477], ["Ta", 0.4821, 0.3859, 0.3699], ["O", 0.7839, 0.6819, 0.6853], ["O", 0.2021, 0.4373, 0.269], ["Ta", 0.3182, 0.3663, 0.5332], ["Ta", 0.0689, 0.6782, 0.7569], ["O", 0.935, 0.8839, 0.6173], ["Ta", 0.8442, 0.7091, 0.6164], ["Ta", 0.0192, 0.8118, 0.4486], ["O", 0.5549, 0.6411, 0.6469], ["O", 0.6995, 0.3586, 0.7645], ["Ta", 0.1506, 0.2412, 0.761], ["Ta", 0.6954, 0.6966, 0.4004], ["O", 0.964, 0.1434, 0.772], ["O", 0.0905, 0.9875, 0.391], ["O", 0.4125, 0.0533, 0.8338], ["Ta", 0.6749, 0.3904, 0.4603], ["O", 0.6206, 0.2351, 0.4283], ["O", 0.9149, 0.5076, 0.8819], ["O", 0.4688, 0.5193, 0.5525], ["Ta", 0.167, 0.3182, 0.3265], ["Ta", 0.828, 0.2611, 0.3335], ["O", 0.7612, 0.6967, 0.3364], ["O", 0.1411, 0.7233, 0.8968], ["O", 0.1264, 0.7894, 0.6989], ["O", 0.4764, 0.2522, 0.7978], ["O", 0.7939, 0.1452, 0.3902], ["Ta", 0.5146, 0.8678, 0.4693], ["O", 0.128, 0.2157, 0.6896], ["O", 0.3081, 0.6821, 0.2257], ["O", 0.2273, 0.5718, 0.8797], ["Ta", 0.1995, 0.9429, 0.6572], ["Ta", 0.1879, 0.8325, 0.3464], ["Ta", 0.5433, 0.8649, 0.8279], ["O", 0.3892, 0.8348, 0.8621], ["O", 0.9971, 0.3043, 0.3321], ["O", 0.1122, 0.5569, 0.438], ["Ta", 0.0004, 0.3085, 0.5742], ["O", 0.9016, 0.896, 0.2674], ["O", 0.1783, 0.0633, 0.6123], ["O", 0.9719, 0.1314, 0.5932], ["O", 0.1764, 0.833, 0.4189], ["O", 0.3401, 0.3591, 0.33], ["O", 0.9494, 0.4582, 0.5706], ["O", 0.8141, 0.221, 0.2607], ["O", 0.8516, 0.4364, 0.4683], ["O", 0.1742, 0.6188, 0.7785], ["O", 0.6965, 0.5041, 0.6226], ["O", 0.4877, 0.3755, 0.6609], ["Ta", 0.7667, 0.4541, 0.8222], ["O", 0.7281, 0.6983, 0.5654], ["O", 0.6445, 0.4919, 0.8427], ["O", 0.9159, 0.6085, 0.7951], ["O", 0.8161, 0.1932, 0.5764], ["O", 0.3533, 0.9635, 0.3419], ["Ta", 0.3178, 0.1437, 0.8402], ["Ta", 0.2835, 0.6126, 0.2875], ["O", 0.1362, 0.2317, 0.3941], ["O", 0.8443, 0.5733, 0.2683], ["O", 0.7607, 0.1874, 0.7725], ["O", 0.8684, 0.0288, 0.6785], ["O", 0.1696, 0.8331, 0.7996], ["O", 0.2266, 0.8688, 0.598], ["Ta", 0.82, 0.5641, 0.3413], ["O", 0.6817, 0.9265, 0.7734], ["O", 0.9915, 0.6812, 0.4927], ["O", 0.6982, 0.0783, 0.6721], ["Ta", 0.5063, 0.1068, 0.3758], ["O", 0.0843, 0.9571, 0.4883], ["O", 0.8388, 0.4149, 0.3495], ["O", 0.9459, 0.0784, 0.4659], ["O", 0.8548, 0.7918, 0.4391], ["O", 0.1148, 0.9039, 0.3028], ["O", 0.3338, 0.3367, 0.762], ["O", 0.5142, 0.3765, 0.4432], ["O", 0.4288, 0.7175, 0.7877], ["O", 0.107, 0.1545, 0.292], ["O", 0.5316, 0.0686, 0.7414], ["O", 0.4183, 0.7046, 0.5873], ["Ta", 0.044, 0.0574, 0.6484], ["O", 0.6104, 0.8029, 0.8782], ["Ta", 0.5942, 0.1727, 0.8044], ["Ta", 0.8017, 0.0127, 0.421], ["O", 0.5045, 0.9804, 0.4195], ["O", 0.6249, 0.4387, 0.3304], ["Ta", 0.1058, 0.1071, 0.4462], ["O", 0.426, 0.205, 0.3699], ["O", 0.1781, 0.1211, 0.8001], ["O", 0.1701, 0.3974, 0.787], ["O", 0.4527, 0.6803, 0.3098], ["O", 0.23, 0.0047, 0.8889], ["O", 0.3871, 0.7251, 0.4281], ["O", 0.6322, 0.1597, 0.3269], ["Ta", 0.0102, 0.5279, 0.5003], ["O", 0.4058, 0.5179, 0.8364], ["O", 0.5598, 0.7477, 0.4994], ["O", 0.9651, 0.6573, 0.6118], ["Ta", 0.4729, 0.4205, 0.8085], ["Ta", 0.021, 0.9919, 0.3194], ["Ta", 0.2528, 0.8678, 0.8627], ["O", 0.2415, 0.4948, 0.3637], ["O", 0.2024, 0.6533, 0.6384], ["Ta", 0.2822, 0.5643, 0.8133], ["Ta", 0.8004, 0.077, 0.7434], ["O", 0.3576, 0.0526, 0.681], ["Ta", 0.0319, 0.5506, 0.6374], ["Ta", 0.5565, 0.3409, 0.5991], ["O", 0.2393, 0.2203, 0.4869], ["Ta", 0.6059, 0.5452, 0.6809], ["O", 0.4204, 0.8773, 0.5226], ["Ta", 0.3069, 0.769, 0.5807], ["H", 0.9065, 0.6245, 0.2428], ["H", 0.8333, 0.8124, 0.2757], ["H", 0.5224, 0.7422, 0.2898], ["H", 0.7297, 0.1791, 0.2469], ["H", 0.1936, 0.6292, 0.8899], ["H", 0.5868, 0.7151, 0.8785], ["H", 0.9948, 0.5898, 0.8869], ["H", 0.9024, 0.4516, 0.9108]]}, "structure_after_r2scan": {"lattice_angstrom": [[12.271, 0.0, 0.0], [-6.135, 10.627, 0.0], [0.0, 0.0, 25.597]], "sites_fractional": [["Mo", 0.1212, 0.701, 0.0728], ["Te", 0.7871, 0.3672, 0.0034], ["Te", 0.7862, 0.3676, 0.1415], ["Mo", 0.2878, 0.037, 0.0718], ["Te", 0.956, 0.7025, 0.0021], ["Te", 0.955, 0.7017, 0.1427], ["Mo", 0.1206, 0.2014, 0.0727], ["Te", 0.7897, 0.8689, 0.0024], ["Te", 0.7874, 0.8672, 0.1423], ["Mo", 0.2878, 0.5347, 0.0732], ["Te", 0.9545, 0.2007, 0.0017], ["Te", 0.9549, 0.2008, 0.1437], ["Mo", 0.4563, 0.8683, 0.073], ["Te", 0.1206, 0.5336, 0.0033], ["Te", 0.1185, 0.5319, 0.1427], ["Mo", 0.4556, 0.3681, 0.0718], ["Te", 0.1205, 0.036, 0.0019], ["Te", 0.1219, 0.0356, 0.1432], ["Mo", 0.6215, 0.7003, 0.0717], ["Te", 0.2874, 0.3685, 0.0022], ["Te", 0.289, 0.3678, 0.1428], ["Mo", 0.7884, 0.0357, 0.0726], ["Te", 0.4534, 0.7004, 0.0024], ["Te", 0.4571, 0.7013, 0.1427], ["Mo", 0.6184, 0.1986, 0.072], ["Te", 0.2899, 0.8691, 0.0032], ["Te", 0.2886, 0.8707, 0.1423], ["Mo", 0.7876, 0.5365, 0.0722], ["Te", 0.4542, 0.2011, 0.001], ["Te", 0.454, 0.2015, 0.1425], ["Mo", 0.9561, 0.8688, 0.0728], ["Te", 0.6215, 0.5348, 0.001], ["Te", 0.6209, 0.5346, 0.1426], ["Mo", 0.9541, 0.3655, 0.0726], ["Te", 0.6214, 0.0334, 0.0017], ["Te", 0.6216, 0.035, 0.1433], ["O", 0.0493, 0.3691, 0.5005], ["O", 0.3856, 0.2791, 0.8697], ["O", 0.0829, 0.3881, 0.6265], ["O", 0.7042, 0.2743, 0.8548], ["O", 0.9553, 0.7113, 0.3798], ["O", 0.4609, 0.8942, 0.6302], ["Ta", 0.5818, 0.6807, 0.5635], ["O", 0.1043, 0.9874, 0.7027], ["O", 0.6133, 0.0179, 0.8385], ["O", 0.6776, 0.8704, 0.4035], ["Ta", 0.2709, 0.5577, 0.434], ["O", 0.6629, 0.3835, 0.5377], ["Ta", 0.7974, 0.0324, 0.6107], ["O", 0.5219, 0.5625, 0.4044], ["O", 0.2005, 0.3127, 0.5582], ["O", 0.3127, 0.4552, 0.4715], ["O", 0.1666, 0.6224, 0.5531], ["O", 0.4174, 0.267, 0.5605], ["O", 0.1916, 0.7119, 0.3301], ["O", 0.9303, 0.0027, 0.383], ["O", 0.7366, 0.5238, 0.4216], ["O", 0.58, 0.1937, 0.627], ["Ta", 0.5242, 0.0424, 0.6666], ["O", 0.6922, 0.8788, 0.5826], ["O", 0.5737, 0.5171, 0.7493], ["O", 0.0139, 0.5236, 0.6978], ["O", 0.6989, 0.0038, 0.4828], ["Ta", 0.4788, 0.3938, 0.378], ["O", 0.7938, 0.6781, 0.6841], ["O", 0.2073, 0.4531, 0.2724], ["Ta", 0.3415, 0.3469, 0.5209], ["Ta", 0.0819, 0.6584, 0.7509], ["O", 0.9808, 0.8651, 0.6204], ["Ta", 0.865, 0.6939, 0.6177], ["Ta", 0.991, 0.7769, 0.4518], ["O", 0.5652, 0.6387, 0.6415], ["O", 0.7061, 0.3338, 0.7604], ["Ta", 0.1587, 0.222, 0.7593], ["Ta", 0.672, 0.715, 0.4186], ["O", 0.9715, 0.1219, 0.7656], ["O", 0.1451, 0.0278, 0.3794], ["O", 0.4207, 0.0334, 0.8312], ["Ta", 0.6724, 0.3798, 0.4656], ["O", 0.6124, 0.2212, 0.4357], ["O", 0.9186, 0.4876, 0.8784], ["O", 0.4905, 0.5081, 0.5454], ["Ta", 0.1639, 0.3287, 0.3272], ["Ta", 0.8309, 0.2813, 0.3335], ["O", 0.741, 0.7016, 0.3541], ["O", 0.1411, 0.6965, 0.8912], ["O", 0.1153, 0.776, 0.6958], ["O", 0.481, 0.2303, 0.7941], ["O", 0.8103, 0.1639, 0.3915], ["Ta", 0.5278, 0.8712, 0.4668], ["O", 0.1424, 0.2204, 0.6857], ["O", 0.2778, 0.6932, 0.2304], ["O", 0.2318, 0.5476, 0.8771], ["Ta", 0.1935, 0.9238, 0.651], ["Ta", 0.1829, 0.8536, 0.3523], ["Ta", 0.5504, 0.8441, 0.8282], ["O", 0.3973, 0.8151, 0.8632], ["O", 0.9995, 0.324, 0.3313], ["O", 0.1328, 0.5764, 0.4492], ["Ta", 0.0192, 0.2902, 0.5658], ["O", 0.8752, 0.9078, 0.2847], ["O", 0.1946, 0.0629, 0.6108], ["O", 0.9842, 0.1131, 0.5896], ["O", 0.1622, 0.8335, 0.4246], ["O", 0.3378, 0.3654, 0.3391], ["O", 0.9485, 0.4257, 0.5704], ["O", 0.8159, 0.2484, 0.261], ["O", 0.8504, 0.4152, 0.4696], ["O", 0.1883, 0.5984, 0.7735], ["O", 0.707, 0.4909, 0.628], ["O", 0.4887, 0.3754, 0.6564], ["Ta", 0.7763, 0.4324, 0.8173], ["O", 0.7493, 0.69, 0.5674], ["O", 0.6552, 0.472, 0.8361], ["O", 0.9284, 0.5814, 0.7872], ["O", 0.8335, 0.1794, 0.5728], ["O", 0.3504, 0.9765, 0.346], ["Ta", 0.325, 0.1233, 0.8395], ["Ta", 0.27, 0.628, 0.2914], ["O", 0.1259, 0.2458, 0.3951], ["O", 0.8554, 0.6208, 0.2788], ["O", 0.7654, 0.1619, 0.7697], ["O", 0.8797, 0.0086, 0.6727], ["O", 0.1867, 0.81, 0.7954], ["O", 0.2366, 0.8556, 0.5946], ["Ta", 0.7965, 0.5754, 0.3466], ["O", 0.6903, 0.9065, 0.7724], ["O", 0.9836, 0.6614, 0.5003], ["O", 0.7066, 0.0575, 0.669], ["Ta", 0.509, 0.111, 0.3786], ["O", 0.0498, 0.9427, 0.4743], ["O", 0.8327, 0.4305, 0.3478], ["O", 0.9594, 0.107, 0.4737], ["O", 0.8201, 0.7555, 0.4549], ["O", 0.0952, 0.8959, 0.2999], ["O", 0.3423, 0.3159, 0.7577], ["O", 0.5044, 0.3679, 0.4541], ["O", 0.4392, 0.6989, 0.7879], ["O", 0.1028, 0.165, 0.2926], ["O", 0.5362, 0.0459, 0.7383], ["O", 0.4307, 0.687, 0.5748], ["Ta", 0.0654, 0.0635, 0.6491], ["O", 0.62, 0.7897, 0.8795], ["Ta", 0.5989, 0.1504, 0.8027], ["Ta", 0.8184, 0.0407, 0.4285], ["O", 0.5049, 0.9749, 0.4195], ["O", 0.6148, 0.4553, 0.3324], ["Ta", 0.1019, 0.1042, 0.4381], ["O", 0.4417, 0.2196, 0.3725], ["O", 0.1848, 0.1044, 0.8008], ["O", 0.176, 0.3723, 0.7876], ["O", 0.4424, 0.7014, 0.309], ["O", 0.2365, 0.9825, 0.8866], ["O", 0.4056, 0.7188, 0.4292], ["O", 0.6368, 0.1658, 0.3312], ["Ta", 0.0042, 0.5081, 0.5034], ["O", 0.412, 0.4945, 0.8328], ["O", 0.593, 0.7424, 0.4902], ["O", 0.9732, 0.6272, 0.6115], ["Ta", 0.48, 0.399, 0.8051], ["Ta", 0.0282, 0.0016, 0.3208], ["Ta", 0.2584, 0.8439, 0.8617], ["O", 0.2338, 0.5035, 0.3663], ["O", 0.2399, 0.658, 0.6463], ["Ta", 0.2889, 0.5437, 0.8113], ["Ta", 0.8043, 0.053, 0.7393], ["O", 0.3561, 0.0185, 0.6757], ["Ta", 0.0686, 0.5412, 0.6285], ["Ta", 0.5643, 0.3302, 0.6018], ["O", 0.2505, 0.2016, 0.4745], ["Ta", 0.6152, 0.5437, 0.6785], ["O", 0.4237, 0.8599, 0.5199], ["Ta", 0.3224, 0.7561, 0.5845], ["H", 0.8959, 0.6566, 0.2458], ["H", 0.8063, 0.8259, 0.2949], ["H", 0.5079, 0.7552, 0.2851], ["H", 0.734, 0.2075, 0.2447], ["H", 0.1963, 0.6033, 0.8875], ["H", 0.5841, 0.7036, 0.8914], ["H", 0.0004, 0.5695, 0.8827], ["H", 0.8956, 0.441, 0.9112]]}, "definitions": "The barrier for holes is the channel's valence edge less the insulator's, and that for electrons is the insulator's conduction edge less the channel's. By our own rule, the glass's valence edge passes over one filled level for every 20 anions, which in oxides usually puts it 0.2 to 0.7 eV under the highest, and with nitrogen can put it further. Its conduction edge passes over up to as many empty levels that are spread over fewer than ten atoms.", "run_times": ["r²SCAN and HSE06 on the channel in our DFT code, 2 runs (3 to 12 atoms): 17 to 235 s each on 16 vCPUs (AMD EPYC, Intel Xeon).", "melt, quench and vibrations of the glass with PET-MAD, 6 runs (98 atoms): 900 to 1,981 s each on 4 vCPUs (AMD EPYC, Intel Xeon).", "r²SCAN relaxation of the glass in our DFT code, 6 runs (98 atoms): 135 to 507 s each on 16 vCPUs (AMD EPYC, Intel Xeon).", "levels of the glass in our DFT code, once with HSE06 and twice with dielectric-dependent PBE0, 6 runs (98 atoms): 205 to 414 s each on 16 vCPUs (AMD EPYC).", "melt and quench of the film with PET-MAD, 16 runs (145 atoms): 1,955 to 2,826 s each on 4 vCPUs (AMD EPYC).", "relaxation of the sheet on the film with PET-MAD and D3, 16 runs (181 atoms): 426 to 715 s each on 4 vCPUs (AMD EPYC).", "r²SCAN+rVV10 relaxation of the stack in our DFT code, 16 runs (181 atoms): 100 to 354 s each on 16 vCPUs (AMD EPYC, Intel Xeon)."]}